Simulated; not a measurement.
{"formula": "TlCdBr2Cl", "space_group": "P4/mmm", "property": "electric field gradients and quadrupole couplings", "method": {"name": "r²SCAN+rVV10", "program": "dft", "known_error": "In our tests on 74 crystals, 83 quadrupole couplings of various elements lay typically 10% from the measured ones, and within 25% four times in five, though small ones can be far off."}, "notes": ["The gradients are for atoms at rest. Vzz is the tensor's principal value of largest size. A coupling is the size of eQVzz/h, for the isotope's tabulated quadrupole moment Q (Stone, IAEA, INDC(NDS)-0833, 2021).", "Spin–orbit coupling is left out, which can move the gradients at and beside Tl. In our tests it moved some heavy elements' by next to nothing, and Bi's in Bi₂Se₃ by over half.", "We haven't compared a gradient at Tl with measurement, so the known error doesn't cover it.", "The remaining notes are on the crystal's structure and ground state.", "Without spin–orbit coupling, the gap in r²SCAN+rVV10 of a halide of Tl or Pb is typically about 10% too narrow."], "structure": {"cell": {"a": 5.442, "c": 5.101}, "sites": [["Tl", "1a", 0, 0, 0], ["Cd", "1d", 0.5, 0.5, 0.5], ["Br", "2e", 0, 0.5, 0.5], ["Cl", "1c", 0.5, 0.5, 0]], "relaxed_in": "r²SCAN+rVV10", "starting_structure": "a calculated one from the Alexandria database"}, "values": {"sites": {"Tl": {"Vzz_1e21_V_per_m2": -1.9, "asymmetry": 0.0}, "Cd": {"Vzz_1e21_V_per_m2": -2.89, "asymmetry": 0.0}, "Br": {"Vzz_1e21_V_per_m2": 21.6, "asymmetry": 0.08, "isotope": "79Br", "quadrupole_coupling_size_MHz": 161, "highest_NQR_line_MHz": 80.8}, "Cl": {"Vzz_1e21_V_per_m2": 12.9, "asymmetry": 0.0, "Vzz_axis": "along c (towards a neighbouring Cd)", "isotope": "35Cl", "quadrupole_coupling_size_MHz": 25.6, "highest_NQR_line_MHz": 12.8}}}, "ground_state": {"method": "r²SCAN+rVV10", "program": "dft", "energy_above_hull_meV_per_atom": 80, "magnetic_order": "none"}, "notes_on_the_results": {"notes": ["By Löwdin's projections, Cl's p orbital along the axis of Vzz holds 1.79 electrons, and the two across it 1.93 each on average. These counts move charge from anions to cations, so they compare only between sites with like neighbours, and to about 0.03 electron. In our tests an imbalance of under 0.2 electron followed the gradient poorly."]}, "run_times": {"this_property": ["r²SCAN+rVV10 single point with electric field gradients (5 atoms, 250 k-points): 7 s on 4 vCPUs (Intel Xeon).", "r²SCAN+rVV10 single point (5 atoms, 250 k-points): 9 s on 4 vCPUs (Intel Xeon).", "Together these used 64 vCPU-seconds."]}}